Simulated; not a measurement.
{"reaction": "TaMeF4 → TaF4 + Me", "what": "Loss of Me from tetrafluoro(methyl)tantalum as a radical, in the gas", "ligands": {"Me": "methyl"}, "about": "Each species is calculated as one uncharged molecule in vacuum, in its lowest form found, whatever its form in a real solid, liquid or vapour. Molecules are chosen to fill series, and some have never been made.", "series": ["Loss of X from TaF4X as a radical, in the gas", "Loss of Me from TaMeZ4 as a radical, in the gas"], "method": {"program": "The DFT code, in Gaussian basis sets, with all electrons and scalar relativity (X2C).", "structures": "Shapes, conformers and spins were searched with the learned potential OrbMol-v2. The lowest few of each spin were then relaxed in PBE0-D3(BJ), which also gave the harmonic vibrations. That used x2c-TZVPPall on C and H, and the energies' basis on other atoms.", "energies": "Single points on those structures, each with a search for lower electronic states, in x2c-TZVPPall (quadruple zeta from K on) with added diffuse functions, and with no counterpoise correction. Open shells are unrestricted, and so is a singlet where that lowers it. Each species has the spin that is lowest in ωB97M-V, which is the main method. ωB97M(2) is a double hybrid. Its second-order term can fail badly for a partly filled d shell, above all in the first row.", "CCSD(T)": "On restricted Hartree–Fock orbitals, in x2c-TZVPPall, plus MP2's change on going to x2c-QZVPPall with added diffuse functions. Hf to Hg instead have cc-pwCVTZ-PP and cc-pwCVQZ-PP, with core potentials. The valence is correlated, with any shells just under it, and the rest is frozen. It isn't extrapolated to a complete basis.", "thermal_terms": "An ideal gas at 1 bar, of rigid rotors with PBE0-D3(BJ)'s unscaled harmonic vibrations. The entropy of modes under about 100 cm⁻¹ is damped by Grimme's formula. Only one conformer counts, so entropies and free energies of floppy molecules are rough. All the methods share these terms, and the spin–orbit shift.", "charges_and_bond_orders": "Intrinsic charges and spin populations come from the DFT code's own form of intrinsic atomic orbitals, and bond orders are Wiberg–Mayer indices in similar orbitals.", "spin_orbit_coupling": "Its shift is that of self-consistent two-component PBE0, in a triple-zeta basis with spin–orbit core potentials on heavy atoms. A light degenerate radical has its first-order lowering instead, and a free F, Cl or Br atom has its hydride's shift plus that lowering (an atom's from the DFT code's built-in PBE atom)."}, "check_against_measurements": "On 30 measured transition metals' bond enthalpies (nearly all to F, Cl or methyl, and none of them to Zr or Hf), ωB97M-V is off by a mean of 18 kJ/mol (4.8%), and passes the marks that were set beforehand. Its changes between like molecules are 23% off, and 47 of the 49 clear ones have the right sign. The other methods' mean errors are PBE0-D3(BJ) 3.7%, r²SCAN-D4 6.2%, ωB97M(2) 5.3%, CCSD(T) 3.8% on 25. CCSD(T)'s leaves out 1 case with a free Cu atom or opposed spins, withheld by a rule made after this check showed that such values can be far off.", "check_of_the_search": "Of 139 random reactions that were searched again, with 2.5 times the effort and other random starts, 0 of 263 species and 2 of 32 saddles came out over 4 kJ/mol lower. The largest fall in a barrier was 41 kJ/mol (13%). The reaction enthalpies moved by a mean of 0.1 kJ/mol (0.04%). That leaves out 1 whose repeat hadn't ended.", "products_less_reactants": {"enthalpy_at_298_K_kJ_per_mol": {"ωB97M-V": 289.6, "PBE0-D3(BJ)": 284.9, "r²SCAN-D4": 278.2, "ωB97M(2)": 295.2, "CCSD(T)": 290.1}, "agreement": "The 5 values agree on its sign. They span 17 kJ/mol, or 6% of ωB97M-V's.", "its_parts_kJ_per_mol": {"ωB97M-V electronic energy": 301.9, "spin–orbit shift": -0.7, "PBE0-D3(BJ) zero-point energy": -15.9, "heating to 298 K": 4.3}, "PBE0-D3(BJ)_entropy_at_298_K_J_per_mol_K": 153, "ωB97M-V_Gibbs_energy_at_1_bar_kJ_per_mol": {"298 K": 244, "500 K": 212, "700 K": 179}, "D3(BJ)_dispersion's_part_of_PBE0's_value_kJ_per_mol": 6.5}, "the_broken_bond_in_PBE0-D3(BJ)": {"ligand": "Me", "distances_Å": {"Ta–C": 2.119}, "bond_order": 0.96, "relaxed_force_constant_N_per_m": 241, "ligand's_intrinsic_charge_e": -0.25, "ligand's_Bader_charge_e": -0.36, "electronic_energy_to_part_the_unrelaxed_fragments_kJ_per_mol": 370, "their_relaxation_afterwards_kJ_per_mol": {"the rest": -41, "the ligand": -31}}, "ceilings_on_the_rate": {"method": "A rough ceiling, as no path was searched: the equilibrium constant, times the rate at which the two products would rejoin if every collision of hard spheres 5 Å across did so, and at most kT/h. A barrier to rejoining, a change of spin or the need to line up makes the real rate lower, perhaps by powers of ten. It's the forward rate alone, in the high-pressure limit, so a small molecule at a reactor's pressure can be far slower, and a surface far faster. The rates aren't checked against measurements, and an error of 10 kJ/mol changes one 8-fold at 300 °C. The methods share their entropies, whose error can be tenfold too, and isn't in the spread.", "200 °C": {"log10_of_the_rate_per_s": {"ωB97M-V": -13.8, "PBE0-D3(BJ)": -13.3, "r²SCAN-D4": -12.6, "ωB97M(2)": -14.4, "CCSD(T)": -13.9}, "spread_across_methods_in_powers_of_ten": 1.9, "in_ωB97M-V": {"set_by": "the products' parting", "ΔH_kJ_per_mol": 289, "log10_of_the_prefactor_of_exp(−ΔH/RT)_per_s": 18.1}}, "300 °C": {"log10_of_the_rate_per_s": {"ωB97M-V": -8.2, "PBE0-D3(BJ)": -7.8, "r²SCAN-D4": -7.2, "ωB97M(2)": -8.8, "CCSD(T)": -8.3}, "spread_across_methods_in_powers_of_ten": 1.5, "in_ωB97M-V": {"set_by": "the products' parting", "ΔH_kJ_per_mol": 288, "log10_of_the_prefactor_of_exp(−ΔH/RT)_per_s": 18.0}}, "400 °C": {"log10_of_the_rate_per_s": {"ωB97M-V": -4.3, "PBE0-D3(BJ)": -4.0, "r²SCAN-D4": -3.4, "ωB97M(2)": -4.8, "CCSD(T)": -4.4}, "spread_across_methods_in_powers_of_ten": 1.3, "in_ωB97M-V": {"set_by": "the products' parting", "ΔH_kJ_per_mol": 288, "log10_of_the_prefactor_of_exp(−ΔH/RT)_per_s": 18.0}}}, "species": [{"species": "TaMeF4", "name": "tetrafluoro(methyl)tantalum", "formula": "CH3F4Ta", "spin": "singlet", "starts_relaxed": {"by the learned potential": 16, "by DFT, until clearly higher": 1}, "in_PBE0-D3(BJ)": {"bonds_to_the_centre": [{"ligand": "Me", "count": 1, "distances_Å": {"Ta–C": 2.119}, "bond_order": 0.96, "relaxed_force_constant_N_per_m": 241, "ligand's_intrinsic_charge_e": -0.25}, {"ligand": "F", "count": 2, "distances_Å": {"Ta–F": 1.876}, "bond_order": 0.8, "relaxed_force_constant_N_per_m": 440, "ligand's_intrinsic_charge_e": -0.48}, {"ligand": "F", "count": 2, "distances_Å": {"Ta–F": 1.85}, "bond_order": 0.86, "relaxed_force_constant_N_per_m": 471, "ligand's_intrinsic_charge_e": -0.45}], "angles_degrees": {"C–Ta–F": [88, 91, 115], "F–Ta–F": [90, 131, 179]}, "centre's_charge_e": {"intrinsic": 2.1, "Bader": 3.03}, "dipole_moment_D": 1.69, "highest_filled_level_eV": -9.64, "orbital_gap_eV": 7.38, "zero_point_energy_kJ_per_mol": 115.8, "entropy_at_298_K_J_per_mol_K": 382, "strongest_harmonic_infrared_bands_[cm⁻¹,km/mol]": [[643, 175], [653, 42], [705, 79], [713, 182], [723, 39]], "atoms_Å": "Ta 0.000 0.000 0.000; C 0.889 1.612 -1.049; H 0.530 1.586 -2.082; H 0.551 2.553 -0.606; H 1.977 1.563 -1.040; F 1.681 -0.798 0.234; F -1.668 0.817 -0.264; F -0.525 -1.418 -1.066; F -0.148 0.257 1.825"}}, {"species": "TaF4", "name": "tantalum tetrafluoride", "formula": "F4Ta", "spin": "doublet", "⟨S²⟩_in_ωB97M-V": 0.751, "starts_relaxed": {"by the learned potential": 16, "by DFT, until clearly higher": 5}, "in_PBE0-D3(BJ)": {"bonds_to_the_centre": [{"ligand": "F", "count": 4, "distances_Å": {"Ta–F": 1.857}, "bond_order": 0.85, "relaxed_force_constant_N_per_m": 473, "ligand's_intrinsic_charge_e": -0.47}], "angles_degrees": {"F–Ta–F": [97, 140]}, "centre's_charge_e": {"intrinsic": 1.87, "Bader": 2.7}, "centre's_intrinsic_spin_population": 0.96, "dipole_moment_D": 0.0, "highest_filled_level_eV": -6.6, "orbital_gap_eV": 3.92, "zero_point_energy_kJ_per_mol": 21.7, "entropy_at_298_K_J_per_mol_K": 340, "strongest_harmonic_infrared_bands_[cm⁻¹,km/mol]": [[161, 44], [672, 56], [682, 401]], "atoms_Å": "Ta 0.000 0.000 0.000; F 0.083 1.720 -0.693; F -1.391 0.309 1.191; F 1.829 -0.321 0.011; F -0.521 -1.708 -0.510"}}, {"species": "Me", "name": "methyl radical", "formula": "CH3", "smiles": "[CH3]", "spin": "doublet", "⟨S²⟩_in_ωB97M-V": 0.753}], "run_times": ["search over shapes, conformers and spins, with the learned potential OrbMol-v2, 3 runs (4 to 9 atoms): 14 to 25 s each on 4 vCPUs (AMD EPYC).", "PBE0-D3(BJ) relaxations and vibrations, in the DFT code, 3 runs (4 to 9 atoms): 14 to 732 s each on 4 vCPUs (AMD EPYC, Intel Xeon).", "single points in four functionals, with PBE0's charges and bond orders, in the DFT code, 3 runs (4 to 9 atoms): 15 to 118 s each on 4 vCPUs (AMD EPYC).", "PBE0 single points without and with spin–orbit coupling, in the DFT code, 3 runs (4 to 9 atoms): 3 to 18 s each on 4 vCPUs (AMD EPYC).", "CCSD(T) in a triple-zeta basis, and MP2 in a quadruple-zeta one, in the DFT code (9 atoms): 77 s on 16 vCPUs (AMD EPYC).", "CCSD(T) in a triple-zeta basis, and MP2 in a quadruple-zeta one, in the DFT code (5 atoms): 168 s on 8 vCPUs (AMD EPYC).", "CCSD(T) in a triple-zeta basis, and MP2 in a quadruple-zeta one, in the DFT code (4 atoms): 4 s on 4 vCPUs (AMD EPYC).", "PBE0-D3(BJ) single points of the two unrelaxed fragments, in the DFT code (5 atoms): 12 s on 4 vCPUs (AMD EPYC)."]}